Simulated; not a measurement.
{"formula": "Zn5Al2S8", "space_group": "I-4m2", "property": "band gap", "method": {"name": "HSE06, without phonons or spin–orbit coupling, but for the values that name the coupling", "program": "dft", "known_error": "In our tests on 150 semiconductors to which it gave 1 to 4 eV, HSE06 missed the measured gap by 0.3 eV on average, and was up to about 1 eV too narrow in ionic ones."}, "structure": {"cell": {"a": 7.563, "c": 10.525}, "sites": [["Zn", "2a", 0, 0, 0], ["Zn", "8h", 0.2377, 0.7377, 0.25], ["Al", "4f", 0, 0.5, 0.0085], ["S", "8i", 0.2446, 0, 0.6147], ["S", "8i", 0.2554, 0, 0.1247]], "relaxed_in": "r²SCAN", "starting_structure": "a calculated one, made by putting other elements into a structure from the Materials Project or the Crystallography Open Database and relaxing it with the learned potential PET-OMat"}, "values": {"band_gap_eV": 3.55, "gap_type": "direct", "valence_top_at": "Γ", "conduction_bottom_at": "Γ", "least_direct_gap_eV": 3.55, "band_gap_with_spin_orbit_eV": 3.54}, "ground_state": {"method": "r²SCAN", "program": "dft", "energy_above_hull_meV_per_atom": 28, "band_gap_eV": 2.95, "magnetic_order": "none"}, "notes_on_the_results": {"notes": ["The gap with spin–orbit coupling is HSE06's, less the 0.01 eV that the coupling takes from the gap in r²SCAN on this structure."]}, "run_times": {"this_property": ["HSE06 single point with band energies (15 atoms, 3×3×3 k-mesh, bands at 3 k-points): 54 s on 16 vCPUs (Intel Xeon).", "r²SCAN+SOC single point with band energies (15 atoms, 3×3×3 k-mesh, with a search for the band edges over many further k-points): 34 s on 16 vCPUs (AMD EPYC).", "Together these used 23 vCPU-minutes.", "Of these, the runs added for a study of the band edges with spin–orbit coupling (methods run: r²SCAN+SOC) used 9.1 vCPU-minutes.", "A calculation may also rest on runs that weren't added for it."]}}